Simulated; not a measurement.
{"series": "SiH4* + Cl* → SiH3* + HCl* on δ-Ni₂Si(100)", "what_changes": "the layer that covers the face", "about": "These values are gathered from the members' own records, and the series may have further members that aren't given here. A pair of members is compared in the methods that have both. The methods disagree on it if two put it in opposite orders, each by more than any stated margin, and it's otherwise too close to tell if one is within that margin. Signs are counted likewise. A percentage is null where the mean size is within the margin. Agreement between methods doesn't show that they're right.", "quantities": [{"quantity": "the top above the reactants, in eV", "methods_and_checks": ["Plane-wave PAW DFT. rev-vdW-DF2 made the structures and vibrations, from starts that learned potentials proposed, and r²SCAN+rVV10, optB88-vdW and RPBE are single points on those structures. optB88-vdW is close kin to rev-vdW-DF2, so their agreement shows little. RPBE has no dispersion, so it binds large fragments too weakly, to the slab and to each other. A star marks what is adsorbed. Energies are electronic, with no zero-point energy unless they say so. PET-MAD ran with D3 dispersion. A covered cell keeps its whole layer, and no barrier to getting through that is counted. Against 15 barriers of small molecules on Ru, Rh, Ir and NiAl, derived from measurements (three are those of functionals that match molecular beams, one of them RPBE), the mean absolute error was 0.41 eV (46% of the mean size) in rev-vdW-DF2, 0.50 (55%) in r²SCAN+rVV10, 0.35 (39%) in optB88-vdW and 0.16 (18%) in RPBE. On average rev-vdW-DF2 put the 7 from the gas 0.56 eV (77%) too low, the 5 splittings on the surface 0.29 eV (31%) too low and the 3 recombinations 0.28 eV (22%) too high. In rev-vdW-DF2, 29 differences between them of over 0.2 eV (0.87 on average) were 58% off, and 86% had the right sign. So rev-vdW-DF2 missed our pass mark (0.2 eV and 25%, with differences under 50% off and 85% right in sign). RPBE met it. Trends between faces are barely tested. No measured case had a halogen, a precursor or a large ligand, or was on Mo or a silicide. That check is of clean faces. Among spectators only two values were checked, water's binding among O on Ru and CO's barrier to burning among O on Rh (with 0.44 of a layer, against the measured 0.5), and the mean absolute error was 0.18 eV (20% of the mean size) in rev-vdW-DF2, 0.33 (37%) in r²SCAN+rVV10, 0.18 (21%) in optB88-vdW and 0.27 (30%) in RPBE. These are too few for a pass."], "members": [{"member": "none", "rev-vdW-DF2": 1.02, "r²SCAN+rVV10": 1.17, "optB88-vdW": 1.04, "RPBE": 1.01}, {"member": "Cl*, 6 in the cell, or 5.7 a nm²", "note": "Its own record lists doubts.", "rev-vdW-DF2": 1.57, "r²SCAN+rVV10": 1.84, "optB88-vdW": 1.57, "RPBE": 1.57}], "agreement": {"margin": 0.05, "all methods but RPBE": {"on_each_member's_sign": {"agree": 2, "disagree": 0}, "on_each_pair's_order": {"agree": 1, "disagree": 0}}, "all methods": {"on_each_member's_sign": {"agree": 2, "disagree": 0}, "on_each_pair's_order": {"agree": 1, "disagree": 0}}, "r²SCAN+rVV10 against rev-vdW-DF2": {"on_each_member's_sign": {"agree": 2, "disagree": 0}, "on_each_pair's_order": {"agree": 1, "disagree": 0}, "mean_difference": 0.21, "mean_absolute_difference_as_percent_of_the_mean_size": 16.2, "mean_absolute_difference_in_changes_between_members_as_percent_of_their_mean_size": 21.8}, "optB88-vdW against rev-vdW-DF2": {"on_each_member's_sign": {"agree": 2, "disagree": 0}, "on_each_pair's_order": {"agree": 1, "disagree": 0}, "mean_difference": 0.01, "mean_absolute_difference_as_percent_of_the_mean_size": 0.8, "mean_absolute_difference_in_changes_between_members_as_percent_of_their_mean_size": 3.6}, "RPBE against rev-vdW-DF2": {"on_each_member's_sign": {"agree": 2, "disagree": 0}, "on_each_pair's_order": {"agree": 1, "disagree": 0}, "mean_difference": -0.005, "mean_absolute_difference_as_percent_of_the_mean_size": 0.4, "mean_absolute_difference_in_changes_between_members_as_percent_of_their_mean_size": 1.8}}}]}